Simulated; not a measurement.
{"formula": "Y6Ag2S", "space_group": "P2_1/c", "property": "electric field gradients and quadrupole couplings", "method": {"name": "r²SCAN", "program": "dft", "known_error": "These runs use the DFT code's usual PAW data, as the ground state did."}, "notes": ["The gradients are for atoms at rest. Vzz is the tensor's principal value of largest size. A coupling is the size of eQVzz/h, for the isotope's tabulated quadrupole moment Q (Stone, IAEA, INDC(NDS)-0833, 2021). A site's number counts its element's sites in the structure's order.", "The gradients are those of the magnetic state, whose order, uneven filling of the orbitals or slight distortion can give a site a gradient or an asymmetry that the structure's symmetry forbids. Where it makes a site's atoms differ, the largest is given. An NQR line leaves out the hyperfine field of that order, which would split it."], "caution": "Some of these results are doubtful; see the notes after them.", "structure": {"cell": {"a": 6.603, "b": 7.384, "c": 11.94, "beta": 121.4}, "sites": [["Y", "4e", 0.112, 0.033, 0.2545], ["Y", "4e", 0.2305, 0.6748, 0.061], ["Y", "4e", 0.3946, 0.1957, 0.0624], ["Ag", "4e", 0.3226, 0.1073, 0.7602], ["S", "2a", 0, 0, 0]], "relaxed_in": "r²SCAN", "starting_structure": "a calculated one from the Alexandria database"}, "values": {"sites": {"Y1": {"Vzz_1e21_V_per_m2": 2.82, "asymmetry": 0.32}, "Y2": {"Vzz_1e21_V_per_m2": 3.5, "asymmetry": 0.57}, "Y3": {"Vzz_1e21_V_per_m2": 1.32, "asymmetry": 0.02}, "Ag": {"Vzz_1e21_V_per_m2": 10.1, "asymmetry": 0.6}, "S": {"Vzz_1e21_V_per_m2": 0.75, "asymmetry": 0.83, "Vzz_axis": "at 55° to its shortest bond (to Y)", "isotope": "33S", "quadrupole_coupling_size_MHz": 1.26, "highest_NQR_line_MHz": 0.7}}}, "ground_state": {"method": "r²SCAN", "program": "dft", "energy_above_hull_meV_per_atom": 29, "magnetic_order": "ferromagnetic", "kind_of_order_is_decided_in_this_method": false}, "notes_on_the_results": {"notes": ["By Löwdin's projections in the DFT code, S's p orbital along the axis of Vzz holds 1.57 electrons, and the two across it 1.57 each on average. These counts move charge from anions to cations, so they compare only between sites with like neighbours, and to about 0.03 electron. In our tests an imbalance of under 0.2 electron followed the gradient poorly.", "At Y1, Y2, Y3 and Ag, a coarser mesh of k-points may change the gradient by up to a quarter, or by 0.04 × 10²¹ V/m² where it is small.", "Where the asymmetry is near 1, Vzz's sign and axis say little.", "The remaining notes are on the crystal's structure and ground state.", "The magnetic order is undecided, since a rougher run with opposed spins, which are slight within the atomic spheres, ended near or below parallel spins and wasn't followed up. DFT often gives a metal weak moments that the real one lacks, so this one's may not be real."]}, "run_times": {"this_property": ["r²SCAN single point with electric field gradients (18 atoms, 400 k-points, spin-polarised): 7.9 min on 16 vCPUs (Intel Xeon).", "r²SCAN single point with electric field gradients on a coarser k-mesh as a check (18 atoms, 200 k-points, spin-polarised): 7.4 min on 16 vCPUs (Intel Xeon).", "r²SCAN single point, 2 runs (18 atoms, 200 k-points, spin-polarised): 1.8 to 3.1 min each on 16 vCPUs (AMD EPYC).", "Together these used 5.4 vCPU-hours."]}}